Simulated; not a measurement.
{"material": "amorphous GeO₂ on monolayer MoSe₂", "family": "amorphous insulators on monolayer channels", "design": {"channel": "MoSe2", "host": "Ge", "guest": null, "share": 0.4, "nitrogen": 0}, "what": "one periodic stack of amorphous GeO₂ and monolayer MoSe₂, with two interfaces", "formula": "Mo12Ge45H8O94Se24", "method": "A stack is periodic, with one perfect trigonal prismatic sheet of 12 formula units between the two faces of a film of the insulator. The film was melted and quenched alone by the learned potential PET-MAD, with every mass set to 25 u, and four hydrogens on each face, which extra anions balance (two H₂O in an oxide). Restraints kept it within 21 Å, the anions apart, and each hydrogen on an anion near its face. That potential, with D3's dispersion, laid the sheet on the film and set the stack's height. Then r²SCAN+rVV10 relaxed its atoms for up to about eight steps at Γ, and r²SCAN at one other k-point lined up the sheet and the film's middle by the potentials at their atoms. The insulator's edges are medians over 6 cells of the glass alone, which PET-MAD quenched and r²SCAN relaxed. They are from PBE0 with 1/ε∞ of exact exchange, in one snapshot of PET-MAD's zero-point and 300 K vibrations. The sheet is cut from the 2H crystal, as r²SCAN+rVV10 relaxes that. Its edges are the free sheet's in HSE06, each moved as spin–orbit coupling moves r²SCAN's. The code is our DFT code, but for the crystal, the spin–orbit shifts and the glass's ε∞, which are VASP's.", "check_against_measurements": {"summary": "This method failed its check, against 20 barriers for holes by photoemission on MoS₂ and WS₂ of one or more layers. A change of insulator was 1.31 eV off (root mean square), where 0.5 was allowed and predicting no change gives 1.28. The values were 1.0 eV off, and the worst, one each of TiO₂ and ZnO, 2.5 eV. Three changes of channel on silica were 0.95 eV off, against 0.57. Six conduction edges by internal photoemission were from 0.4 eV too low to 1.4 eV too high. These figures are from before hydrogen was tethered to the anions in the melt. The channel's gap, which the barrier for electrons subtracts, is unchecked, as are the density, the permittivity and the bonds.", "properties": {}}, "caveats": ["The barriers rest on the dipoles of the film's faces, which the potential and the assumed amount of hydrogen set, and the standard errors leave that out. The potential feels no long-range field, and nothing keeps a film unpolarised. So a stack's barriers are for the film's middle, between faces whose own can differ by 2 eV. An insulator that is grown on a sheet may meet it quite differently, and its screening of the sheet's gap isn't included.", "A stack has a gap if r²SCAN gives it over 0.3 eV at its one k-point. The others are averaged in, and the mean is unsound if they are the majority.", "By our own rule, a cell is partly crystallised if its cations' strongest Bragg peak is over half a perfect crystal's. Glassy ones have 0.15 to 0.4 of it, and some lie between.", "The hybrid's gaps of these glasses can miss those of real films by about 2 eV either way. Silica's is 9.9 eV against a measured 8.9 (Afanas'ev and Stesmans, 2000).", "The quick quench leaves defects in some films, such as molecules of water, or silicon with under four anions."], "this_stack": {"electron_barrier_ev": 0.114, "hole_barrier_ev": 4.732, "r2scan_gap_at_one_k_point_ev": 0.538}, "mean_of_all_stacks": {"electron_barrier_ev": 0.182, "hole_barrier_ev": 4.664, "percent_with_a_gap": 81.25}, "partly_crystallised": false, "strongest_bragg_peak_of_the_cations": 0.208, "closest_pair_across_without_hydrogen": {"atoms": "Se–O", "angstrom": 3.05}, "hydrogens_on_no_anion": 0, "oxygens_with_two_or_more_hydrogens": 1, "quench_ps": 15.0, "structure_from_learned_potential": {"lattice_angstrom": [[11.46, 0.0, 0.0], [-5.73, 9.924, 0.0], [0.0, 0.0, 26.739]], "sites_fractional": [["Mo", 0.1546, 0.653, 0.0612], ["Se", 0.8198, 0.316, 0.9999], ["Se", 0.8215, 0.3194, 0.1232], ["Mo", 0.3215, 0.986, 0.0611], ["Se", 0.9887, 0.6536, 0.9991], ["Se", 0.9875, 0.6518, 0.1227], ["Mo", 0.1557, 0.1531, 0.0612], ["Se", 0.8221, 0.819, 0.9992], ["Se", 0.821, 0.8185, 0.1225], ["Mo", 0.3219, 0.4853, 0.0609], ["Se", 0.9885, 0.1528, 0.9993], ["Se", 0.9884, 0.1522, 0.1233], ["Mo", 0.4877, 0.8188, 0.0607], ["Se", 0.1549, 0.4856, 0.9997], ["Se", 0.1552, 0.4864, 0.1231], ["Mo", 0.4868, 0.3178, 0.0601], ["Se", 0.1549, 0.9862, 0.9992], ["Se", 0.1549, 0.986, 0.123], ["Mo", 0.6545, 0.6522, 0.0604], ["Se", 0.3209, 0.3187, 0.9986], ["Se", 0.3226, 0.3198, 0.123], ["Mo", 0.822, 0.9856, 0.061], ["Se", 0.4877, 0.6517, 0.9988], ["Se", 0.4874, 0.6527, 0.1221], ["Mo", 0.654, 0.1514, 0.0615], ["Se", 0.321, 0.8192, 0.9989], ["Se", 0.3215, 0.8193, 0.1231], ["Mo", 0.8227, 0.4854, 0.0603], ["Se", 0.4883, 0.1513, 0.9988], ["Se", 0.4877, 0.153, 0.1226], ["Mo", 0.9883, 0.8192, 0.0612], ["Se", 0.6554, 0.4857, 0.9983], ["Se", 0.655, 0.4831, 0.1208], ["Mo", 0.988, 0.3184, 0.0615], ["Se", 0.6552, 0.9857, 0.9991], ["Se", 0.6545, 0.9848, 0.1231], ["Ge", 0.0825, 0.8547, 0.6871], ["O", 0.4404, 0.2854, 0.8375], ["O", 0.642, 0.6502, 0.2111], ["O", 0.3608, 0.4864, 0.8456], ["O", 0.8537, 0.9398, 0.7339], ["O", 0.3515, 0.1553, 0.4405], ["O", 0.1457, 0.031, 0.3785], ["Ge", 0.0343, 0.0162, 0.4239], ["O", 0.9163, 0.2882, 0.8212], ["O", 0.5571, 0.2501, 0.7413], ["Ge", 0.513, 0.9955, 0.4686], ["O", 0.1188, 0.5863, 0.686], ["Ge", 0.6663, 0.6664, 0.4642], ["O", 0.9055, 0.0451, 0.4046], ["O", 0.1156, 0.4876, 0.2772], ["O", 0.9353, 0.2051, 0.2957], ["O", 0.9374, 0.9794, 0.8874], ["O", 0.4066, 0.8327, 0.4939], ["O", 0.6711, 0.7534, 0.3041], ["O", 0.4716, 0.4713, 0.2903], ["O", 0.533, 0.6441, 0.6736], ["O", 0.5154, 0.4752, 0.7648], ["Ge", 0.8177, 0.1831, 0.6187], ["O", 0.2935, 0.7531, 0.2629], ["Ge", 0.9945, 0.4186, 0.6924], ["O", 0.0273, 0.3881, 0.3773], ["O", 0.2848, 0.5371, 0.518], ["Ge", 0.4105, 0.097, 0.5567], ["O", 0.5403, 0.271, 0.3003], ["O", 0.0894, 0.1475, 0.6835], ["O", 0.7139, 0.4587, 0.5669], ["Ge", 0.148, 0.1251, 0.5348], ["O", 0.8651, 0.7668, 0.8091], ["O", 0.623, 0.7633, 0.7844], ["Ge", 0.7846, 0.478, 0.4376], ["Ge", 0.9299, 0.0096, 0.6758], ["O", 0.4394, 0.3813, 0.3913], ["O", 0.1278, 0.8224, 0.8231], ["O", 0.7774, 0.3458, 0.4732], ["O", 0.2172, 0.3378, 0.3225], ["O", 0.82, 0.0375, 0.6394], ["O", 0.4483, 0.0066, 0.6984], ["O", 0.965, 0.7329, 0.5458], ["O", 0.6798, 0.1886, 0.6471], ["O", 0.8455, 0.4247, 0.7116], ["O", 0.2265, 0.2642, 0.7778], ["Ge", 0.7482, 0.0334, 0.4081], ["O", 0.157, 0.5578, 0.8322], ["Ge", 0.3013, 0.4173, 0.5554], ["O", 0.3385, 0.0153, 0.3323], ["Ge", 0.5067, 0.4925, 0.7005], ["Ge", 0.2754, 0.6676, 0.714], ["Ge", 0.8134, 0.5553, 0.6919], ["O", 0.9857, 0.9954, 0.5529], ["O", 0.5106, 0.6567, 0.467], ["O", 0.3822, 0.7555, 0.6616], ["Ge", 0.5102, 0.2042, 0.8046], ["O", 0.1663, 0.2574, 0.5728], ["Ge", 0.608, 0.1508, 0.7064], ["O", 0.1284, 0.1478, 0.4699], ["Ge", 0.3669, 0.9037, 0.6471], ["O", 0.6536, 0.2299, 0.8366], ["Ge", 0.565, 0.4051, 0.5979], ["Ge", 0.6995, 0.4006, 0.3174], ["O", 0.4647, 0.2328, 0.5991], ["O", 0.4015, 0.0357, 0.2358], ["O", 0.5052, 0.7482, 0.5722], ["Ge", 0.9845, 0.4556, 0.8418], ["O", 0.1923, 0.8386, 0.6475], ["Ge", 0.628, 0.604, 0.2738], ["Ge", 0.3783, 0.4485, 0.3463], ["O", 0.9819, 0.706, 0.7277], ["O", 0.2414, 0.0437, 0.5468], ["O", 0.2407, 0.3846, 0.4231], ["Ge", 0.6079, 0.8358, 0.8407], ["Ge", 0.1839, 0.2932, 0.7174], ["O", 0.6615, 0.7875, 0.8932], ["O", 0.7063, 0.4206, 0.3812], ["O", 0.6799, 0.0223, 0.4675], ["Ge", 0.4808, 0.0975, 0.2949], ["O", 0.2002, 0.8559, 0.4265], ["Ge", 0.3015, 0.0178, 0.3974], ["O", 0.4775, 0.4909, 0.5853], ["O", 0.3972, 0.0305, 0.8098], ["O", 0.7452, 0.5493, 0.2845], ["O", 0.5212, 0.1209, 0.5097], ["O", 0.3595, 0.3364, 0.508], ["Ge", 0.1098, 0.6895, 0.4087], ["O", 0.6199, 0.8982, 0.375], ["Ge", 0.7693, 0.7786, 0.7595], ["O", 0.2823, 0.7867, 0.7552], ["Ge", 0.2566, 0.9133, 0.7786], ["O", 0.0206, 0.6653, 0.2433], ["O", 0.0751, 0.3576, 0.7319], ["Ge", 0.12, 0.4302, 0.4335], ["O", 0.9676, 0.867, 0.4583], ["Ge", 0.3222, 0.603, 0.8188], ["O", 0.6839, 0.5252, 0.472], ["O", 0.0174, 0.336, 0.484], ["Ge", 0.326, 0.295, 0.4429], ["O", 0.9641, 0.4894, 0.5552], ["O", 0.4608, 0.0162, 0.4112], ["Ge", 0.7482, 0.163, 0.8103], ["Ge", 0.0755, 0.356, 0.3188], ["O", 0.0867, 0.671, 0.3442], ["O", 0.2762, 0.5014, 0.6132], ["Ge", 0.7822, 0.1936, 0.3136], ["O", 0.9544, 0.4608, 0.9051], ["Ge", 0.9176, 0.8437, 0.5205], ["O", 0.4258, 0.9702, 0.5899], ["O", 0.4282, 0.6183, 0.3616], ["O", 0.3391, 0.3689, 0.6853], ["O", 0.7626, 0.1745, 0.3783], ["O", 0.7431, 0.7671, 0.5175], ["O", 0.9038, 0.6226, 0.6377], ["Ge", 0.3808, 0.3776, 0.8052], ["Ge", 0.9748, 0.7064, 0.7964], ["Ge", 0.89, 0.3442, 0.5164], ["O", 0.7323, 0.6379, 0.7204], ["O", 0.7174, 0.127, 0.746], ["O", 0.71, 0.7179, 0.4023], ["Ge", 0.13, 0.6462, 0.284], ["O", 0.1816, 0.9698, 0.7344], ["O", 0.7093, 0.0131, 0.8406], ["O", 0.6175, 0.4477, 0.6644], ["O", 0.332, 0.583, 0.7525], ["O", 0.4312, 0.7644, 0.8427], ["Ge", 0.4267, 0.6992, 0.5114], ["Ge", 0.5993, 0.7418, 0.363], ["O", 0.6239, 0.077, 0.288], ["O", 0.9086, 0.5382, 0.8117], ["Ge", 0.4361, 0.6361, 0.6212], ["O", 0.9637, 0.3277, 0.6382], ["O", 0.8084, 0.1988, 0.5549], ["O", 0.9487, 0.6118, 0.4366], ["O", 0.1873, 0.6051, 0.4362], ["O", 0.8169, 0.3566, 0.2974], ["Ge", 0.8851, 0.5775, 0.5736], ["O", 0.9709, 0.8878, 0.6549], ["H", 0.3127, 0.8435, 0.2548], ["H", 0.3191, 0.039, 0.236], ["H", 0.9317, 0.6297, 0.258], ["H", 0.6438, 0.5824, 0.1902], ["H", 0.0301, 0.472, 0.925], ["H", 0.7586, 0.85, 0.8969], ["H", 0.9324, 0.0514, 0.8708], ["H", 0.9606, 0.9361, 0.8614]]}, "structure_after_r2scan": {"lattice_angstrom": [[11.46, 0.0, 0.0], [-5.73, 9.924, 0.0], [0.0, 0.0, 26.739]], "sites_fractional": [["Mo", 0.1203, 0.6309, 0.0577], ["Se", 0.7856, 0.2946, 0.9955], ["Se", 0.7867, 0.2961, 0.1197], ["Mo", 0.2875, 0.9633, 0.0572], ["Se", 0.9544, 0.6317, 0.9954], ["Se", 0.9532, 0.6297, 0.1198], ["Mo", 0.1206, 0.1302, 0.057], ["Se", 0.7884, 0.7965, 0.9958], ["Se", 0.7876, 0.7977, 0.1191], ["Mo", 0.2886, 0.4633, 0.057], ["Se", 0.9536, 0.1307, 0.9951], ["Se", 0.9538, 0.1296, 0.1195], ["Mo", 0.4533, 0.796, 0.0571], ["Se", 0.1212, 0.4637, 0.9964], ["Se", 0.1212, 0.4635, 0.1195], ["Mo", 0.4528, 0.2952, 0.0562], ["Se", 0.1208, 0.9632, 0.9952], ["Se", 0.1213, 0.9641, 0.1196], ["Mo", 0.6203, 0.6304, 0.0569], ["Se", 0.2867, 0.2962, 0.9944], ["Se", 0.2879, 0.2965, 0.1191], ["Mo", 0.7872, 0.9635, 0.057], ["Se", 0.4542, 0.6302, 0.9946], ["Se", 0.4535, 0.63, 0.1192], ["Mo", 0.6197, 0.1292, 0.0573], ["Se", 0.2866, 0.7962, 0.9951], ["Se", 0.2875, 0.797, 0.1198], ["Mo", 0.7884, 0.4631, 0.0569], ["Se", 0.4536, 0.1286, 0.9945], ["Se", 0.4535, 0.1304, 0.119], ["Mo", 0.9546, 0.7971, 0.0576], ["Se", 0.6213, 0.4636, 0.9946], ["Se", 0.6198, 0.4608, 0.1176], ["Mo", 0.9531, 0.296, 0.0576], ["Se", 0.6199, 0.9628, 0.9949], ["Se", 0.62, 0.9626, 0.1195], ["Ge", 0.0862, 0.8602, 0.687], ["O", 0.4479, 0.2943, 0.8376], ["O", 0.6297, 0.6358, 0.2103], ["O", 0.3657, 0.4944, 0.846], ["O", 0.8613, 0.9457, 0.7326], ["O", 0.3556, 0.1527, 0.4448], ["O", 0.1584, 0.0364, 0.3789], ["Ge", 0.043, 0.0183, 0.423], ["O", 0.921, 0.2951, 0.8176], ["O", 0.5635, 0.2579, 0.7415], ["Ge", 0.5258, 0.9999, 0.4693], ["O", 0.1227, 0.5941, 0.6875], ["Ge", 0.6808, 0.677, 0.4653], ["O", 0.9129, 0.0439, 0.4033], ["O", 0.1376, 0.496, 0.2807], ["O", 0.951, 0.2124, 0.2986], ["O", 0.9341, 0.9625, 0.89], ["O", 0.4193, 0.8366, 0.4946], ["O", 0.6819, 0.7562, 0.3034], ["O", 0.4904, 0.4708, 0.2964], ["O", 0.5409, 0.6526, 0.6747], ["O", 0.5224, 0.4849, 0.7657], ["Ge", 0.8255, 0.1924, 0.6183], ["O", 0.318, 0.764, 0.2735], ["Ge", 0.0, 0.4256, 0.6928], ["O", 0.0403, 0.3921, 0.3801], ["O", 0.2932, 0.5431, 0.5223], ["Ge", 0.418, 0.1009, 0.5561], ["O", 0.5595, 0.2778, 0.3002], ["O", 0.0986, 0.1536, 0.6845], ["O", 0.7186, 0.4659, 0.5676], ["Ge", 0.1671, 0.1442, 0.5341], ["O", 0.8676, 0.7723, 0.8083], ["O", 0.6278, 0.7742, 0.7823], ["Ge", 0.7974, 0.4875, 0.4372], ["Ge", 0.9388, 0.0181, 0.675], ["O", 0.4457, 0.3768, 0.3956], ["O", 0.1309, 0.8297, 0.8227], ["O", 0.7835, 0.3506, 0.4722], ["O", 0.2307, 0.3404, 0.3271], ["O", 0.8293, 0.0479, 0.6393], ["O", 0.4532, 0.0154, 0.6983], ["O", 0.9737, 0.745, 0.5486], ["O", 0.687, 0.1951, 0.6474], ["O", 0.8499, 0.4299, 0.7116], ["O", 0.2338, 0.2738, 0.7781], ["Ge", 0.7574, 0.0358, 0.408], ["O", 0.159, 0.5651, 0.8306], ["Ge", 0.3026, 0.4221, 0.561], ["O", 0.3548, 0.0288, 0.3337], ["Ge", 0.5156, 0.501, 0.7013], ["Ge", 0.279, 0.6751, 0.7154], ["Ge", 0.8175, 0.5602, 0.6918], ["O", 0.002, 0.0112, 0.5519], ["O", 0.5186, 0.6503, 0.4714], ["O", 0.3879, 0.7636, 0.6631], ["Ge", 0.5167, 0.2122, 0.805], ["O", 0.1659, 0.2631, 0.5767], ["Ge", 0.6141, 0.1584, 0.7066], ["O", 0.1342, 0.1538, 0.4683], ["Ge", 0.3713, 0.9111, 0.6475], ["O", 0.6586, 0.2342, 0.8367], ["Ge", 0.5691, 0.4074, 0.5987], ["Ge", 0.7162, 0.4114, 0.317], ["O", 0.4751, 0.2348, 0.6], ["O", 0.4211, 0.0371, 0.2373], ["O", 0.515, 0.755, 0.5742], ["Ge", 0.9866, 0.46, 0.8412], ["O", 0.1968, 0.8424, 0.6484], ["Ge", 0.6378, 0.6054, 0.2732], ["Ge", 0.3928, 0.4509, 0.3501], ["O", 0.985, 0.7129, 0.7275], ["O", 0.2493, 0.0509, 0.5483], ["O", 0.2582, 0.3983, 0.4281], ["Ge", 0.6118, 0.8417, 0.8401], ["Ge", 0.1924, 0.3014, 0.7174], ["O", 0.6605, 0.7833, 0.8908], ["O", 0.7175, 0.4408, 0.3806], ["O", 0.691, 0.0234, 0.4681], ["Ge", 0.4977, 0.1039, 0.2959], ["O", 0.2134, 0.8615, 0.4269], ["Ge", 0.3143, 0.0238, 0.3984], ["O", 0.4791, 0.4906, 0.5869], ["O", 0.4012, 0.0391, 0.8094], ["O", 0.7611, 0.5572, 0.2822], ["O", 0.5344, 0.124, 0.5115], ["O", 0.3447, 0.32, 0.5131], ["Ge", 0.1228, 0.6949, 0.4097], ["O", 0.6282, 0.9024, 0.3746], ["Ge", 0.7731, 0.7853, 0.7588], ["O", 0.2895, 0.7966, 0.7557], ["Ge", 0.2602, 0.9213, 0.7788], ["O", 0.0478, 0.6745, 0.243], ["O", 0.081, 0.3631, 0.7313], ["Ge", 0.1329, 0.4382, 0.4359], ["O", 0.9804, 0.8717, 0.4588], ["Ge", 0.3251, 0.6096, 0.8196], ["O", 0.7039, 0.5395, 0.4739], ["O", 0.028, 0.345, 0.4863], ["Ge", 0.3265, 0.291, 0.4449], ["O", 0.9682, 0.4977, 0.5543], ["O", 0.4745, 0.0237, 0.4124], ["Ge", 0.7529, 0.1672, 0.8104], ["Ge", 0.0916, 0.3626, 0.3216], ["O", 0.0912, 0.6701, 0.3459], ["O", 0.2823, 0.5104, 0.6181], ["Ge", 0.7988, 0.2036, 0.316], ["O", 0.9469, 0.4575, 0.9034], ["Ge", 0.9321, 0.858, 0.5211], ["O", 0.4293, 0.9719, 0.5898], ["O", 0.4411, 0.6206, 0.3646], ["O", 0.3485, 0.3749, 0.6859], ["O", 0.7756, 0.1814, 0.3808], ["O", 0.7572, 0.7823, 0.5176], ["O", 0.91, 0.627, 0.6379], ["Ge", 0.3877, 0.3866, 0.8061], ["Ge", 0.9783, 0.7126, 0.7965], ["Ge", 0.8967, 0.3521, 0.5157], ["O", 0.7358, 0.643, 0.72], ["O", 0.7185, 0.1283, 0.7463], ["O", 0.7218, 0.7286, 0.4034], ["Ge", 0.1492, 0.6538, 0.2869], ["O", 0.1857, 0.9766, 0.7339], ["O", 0.7155, 0.0183, 0.8408], ["O", 0.6234, 0.4528, 0.6649], ["O", 0.3359, 0.5898, 0.7531], ["O", 0.4352, 0.772, 0.8415], ["Ge", 0.4377, 0.7027, 0.513], ["Ge", 0.6109, 0.7471, 0.3621], ["O", 0.6425, 0.0855, 0.2902], ["O", 0.9126, 0.5443, 0.8104], ["Ge", 0.4411, 0.6486, 0.6242], ["O", 0.9706, 0.3378, 0.6378], ["O", 0.8144, 0.2076, 0.5548], ["O", 0.964, 0.6155, 0.4395], ["O", 0.2024, 0.6133, 0.438], ["O", 0.838, 0.369, 0.3017], ["Ge", 0.8901, 0.586, 0.5731], ["O", 0.9776, 0.8952, 0.6535], ["H", 0.3353, 0.8472, 0.2573], ["H", 0.3371, 0.0376, 0.236], ["H", 0.957, 0.6411, 0.2555], ["H", 0.6185, 0.5596, 0.1908], ["H", 0.0144, 0.4571, 0.9256], ["H", 0.7577, 0.8437, 0.8964], ["H", 0.9619, 0.0564, 0.8857], ["H", 0.9608, 0.9344, 0.8601]]}, "definitions": "The barrier for holes is the channel's valence edge less the insulator's, and that for electrons is the insulator's conduction edge less the channel's. By our own rule, the glass's valence edge passes over one filled level for every 20 anions, which in oxides usually puts it 0.2 to 0.7 eV under the highest, and with nitrogen can put it further. Its conduction edge passes over up to as many empty levels that are spread over fewer than ten atoms.", "run_times": ["r²SCAN and HSE06 on the channel in our DFT code, 2 runs (3 to 12 atoms): 10 to 58 s each on 16 vCPUs (AMD EPYC).", "melt, quench and vibrations of the glass with PET-MAD, 6 runs (114 atoms): 2,234 to 2,953 s each on 4 vCPUs (AMD EPYC).", "r²SCAN relaxation of the glass in our DFT code, 6 runs (114 atoms): 148 to 634 s each on 16 vCPUs (AMD EPYC, Intel Xeon).", "levels of the glass in our DFT code, once with HSE06 and twice with dielectric-dependent PBE0, 6 runs (114 atoms): 408 to 4,064 s each on 16 vCPUs (AMD EPYC, Intel Xeon).", "melt and quench of the film with PET-MAD, 16 runs (147 atoms): 1,257 to 2,269 s each on 4 vCPUs (AMD EPYC, Intel Xeon).", "relaxation of the sheet on the film with PET-MAD and D3, 16 runs (183 atoms): 307 to 753 s each on 4 vCPUs (AMD EPYC, Intel Xeon).", "r²SCAN+rVV10 relaxation of the stack in our DFT code, 16 runs (183 atoms): 97 to 170 s each on 16 vCPUs (AMD EPYC)."]}